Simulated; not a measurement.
{"formula": "Rh4ZnGa3", "space_group": "Pmmm", "property": "relaxed structure and formation energy", "method": {"name": "r²SCAN", "program": "dft", "known_error": "On alloys and other crystals with few anions or none in our tests, it missed measured formation enthalpies by 0.05 eV per atom and volumes by 1.5% on average. Its competing phases and elements may have used any of our builds. Put on one zero, their energies agreed within 0.13 meV per atom in nine of ten, but about one magnetic run in fifty ended in another state."}, "notes": ["A learned potential took the relaxation's first steps, and DFT finished it. No distortion of lower symmetry was looked for, except any that an order of spins or orbitals brings, so the crystal may be unstable against one.", "The hull is built from a list of measured and predicted phases of these elements, in the same method. Most of those were relaxed by a learned potential and then loosely by DFT, which in a few left the potential's cell as it was.", "In our tests the cohesive energies of 22 transition metals missed by 0.4 eV per atom on average, and a compound carries its elements' errors in proportion.", "The states at the Fermi level are averaged over about 0.1 eV.", "A label such as Rh1 counts that element's sites, in the structure's order.", "The formation energy is relative to fcc Rh, hcp Zn and α-Ga."], "structure": {"cell": {"a": 2.994, "b": 4.237, "c": 8.466}, "sites": [["Rh", "1a", 0, 0, 0], ["Rh", "1c", 0, 0, 0.5], ["Rh", "2r", 0, 0.5, 0.2559], ["Zn", "1f", 0.5, 0.5, 0], ["Ga", "1h", 0.5, 0.5, 0.5], ["Ga", "2s", 0.5, 0, 0.2449]], "relaxed_in": "r²SCAN", "before_relaxation": {"source": "a calculated one from the Alexandria database", "space_group": "Pmmm", "cell": {"a": 3.027, "b": 4.284, "c": 8.568}, "sites": [["Rh", "1a", 0, 0, 0], ["Rh", "1c", 0, 0, 0.5], ["Rh", "2r", 0, 0.5, 0.2563], ["Zn", "1f", 0.5, 0.5, 0], ["Ga", "1h", 0.5, 0.5, 0.5], ["Ga", "2s", 0.5, 0, 0.2447]]}}, "values": {"formation_energy_eV_per_atom": -0.724, "energy_above_hull_meV_per_atom": 8, "cohesive_energy_eV_per_atom": 4.69, "band_gap_eV": 0.0, "states_at_fermi_level_per_eV_per_atom": 0.18, "unenhanced_sommerfeld_coefficient_mJ_per_K2_per_mol_of_atoms": 0.42, "density_g_per_cm3": 10.61, "volume_Å3_per_atom": 13.42, "magnetic_order": "none", "dimensions_of_bonding": 3, "is_polar": false, "nearest_neighbours_Å": {"Rh–Ga": 2.55, "Rh–Zn": 2.59}, "neighbours": {"Rh1": "4 Ga at 2.56 Å, 4 Zn at 2.59 Å and 6 Rh (2 at 2.99 and 4 at 3.03 Å)", "Rh2": "8 Ga (4 at 2.59 and 4 at 2.63 Å) and 6 Rh (4 at 2.96 and 2 at 2.99 Å)", "Rh3": "6 Ga (2 at 2.55 and 4 at 2.60 Å), 2 Zn at 2.63 Å and 6 Rh (2 at 2.96, 2 at 2.99 and 2 at 3.03 Å)", "Zn": "8 Rh (4 at 2.59 and 4 at 2.63 Å), 4 Ga at 2.96 Å and 2 Zn at 2.99 Å", "Ga1": "8 Rh (4 at 2.55 and 4 at 2.59 Å) and 6 Ga (2 at 2.99 and 4 at 3.02 Å)", "Ga2": "8 Rh (2 at 2.56, 4 at 2.60 and 2 at 2.63 Å), 2 Zn at 2.96 Å and 4 Ga (2 at 2.99 and 2 at 3.02 Å)"}, "lowest_mixture_of_other_formulas": [{"formula": "Rh6ZnGa5", "space_group": "Cmmm", "share_of_atoms": 0.5, "formation_energy_eV_per_atom": -0.733, "structure_is_from": "Alexandria"}, {"formula": "Rh3ZnGa2", "space_group": "P-3m1", "share_of_atoms": 0.5, "formation_energy_eV_per_atom": -0.719, "structure_is_by_analogy": true}], "energy_above_that_mixture_meV_per_atom": 2}, "notes_on_the_results": {"notes": ["The crystal lies 8 meV per atom above another structure of this formula, one built by analogy with a form of Mg₃Rh₄Zn, in space group R-3m. That structure has a formation energy of −0.732 eV per atom and 13.4 Å³ per atom, and is listed with 8 atoms in its primitive cell. On its own mesh of k-points, that structure's gap is zero in r²SCAN.", "The relaxed crystal is itself among the listed phases, one from Alexandria.", "No lower state came from starting with parallel spins."]}, "run_times": {"relaxation_and_ground_state": ["The learned potential PET-MAD, first guess at the structure, which DFT may not use (8 atoms): 18 s on 4 vCPUs (AMD EPYC).", "r²SCAN single point, 5 runs (8 atoms): from 9 s (288 k-points, light settings) to 17 s (840 k-points) on 4 vCPUs (AMD EPYC), summing to 63 s.", "r²SCAN relaxation (8 atoms, 378 k-points, 4 steps): 9 s on 16 vCPUs (AMD EPYC).", "r²SCAN single point with band energies (8 atoms, 420 k-points, bands at 366 k-points): 9 s on 16 vCPUs (Intel Xeon).", "Together these used 10 vCPU-minutes."]}}